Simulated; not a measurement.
{"formula": "CaNbRu2", "space_group": "P4/mmm", "property": "Bader charges", "method": {"name": "r²SCAN, with Bader's analysis of the density", "program": "our DFT code", "known_error": "In our tests on over 100 crystals, our DFT code's and VASP's mean charges of an element differed by 0.01 e in the median, and by about 0.3 e at most, in perchlorates, where our DFT code's match a calculation with all the electrons."}, "notes": ["A Bader charge is not an oxidation state: in a salt it's usually smaller, and in an alloy it also counts how the atoms share the space.", "Our own script averages the atoms' charges, and gives any maximum of the density on a bond between two like atoms of a non-metal or metalloid to those atoms.", "Electrons between the atoms, as in an electride, count as an atom's unless the density has a maximum there."], "structure": {"cell": {"a": 3.192, "c": 6.914}, "sites": [["Ca", "1a", 0, 0, 0], ["Nb", "1b", 0, 0, 0.5], ["Ru", "2h", 0.5, 0.5, 0.2908]], "relaxed_in": "r²SCAN", "starting_structure": "a calculated one from the Alexandria database"}, "values": {"mean_charges_e": {"Ca": 1.22, "Nb": 1.25, "Ru": -1.24}, "mean_basin_volumes_Å3": {"Ca": 12.6, "Nb": 13.0, "Ru": 22.4}}, "ground_state": {"method": "r²SCAN", "program": "our DFT code", "energy_above_hull_meV_per_atom": 56, "magnetic_order": "none"}, "run_times": {"this_property": ["Our DFT code, r²SCAN single point with Bader charges (4 atoms, 3,072 k-points): 19 s on 4 vCPUs (AMD EPYC)."]}}